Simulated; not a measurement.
{"formula": "CaV2(HPO4)(PO4)2", "space_group": "P2_1/c", "property": "band gap", "method": {"name": "HSE06, without phonons or spin–orbit coupling", "program": "dft", "known_error": "In our tests on seven magnetic oxides of Ti or V, HSE06's gap was 0.9 to 2.2 eV wider than the measured one."}, "notes": ["Excitations within a partly filled d shell can absorb light far below this gap.", "Coordinates of k are in the reciprocal axes of the conventional cell.", "The remaining notes are on the crystal's structure and ground state.", "r²SCAN+U can choose the wrong magnetic order, or give one to a crystal that really has none."], "structure": {"cell": {"a": 6.353, "b": 20.133, "c": 8.951, "beta": 133.67}, "sites": [["Ca", "4e", 0.2095, 0.0785, 0.064], ["V", "4e", 0.336, 0.0973, 0.7366], ["V", "4e", 0.345, 0.7093, 0.4079], ["H", "4e", 0.3292, 0.0672, 0.4166], ["P", "4e", 0.1435, 0.2488, 0.0848], ["P", "4e", 0.1637, 0.5496, 0.2832], ["P", "4e", 0.2931, 0.6231, 0.88], ["O", "4e", 0.0149, 0.1052, 0.7235], ["O", "4e", 0.0083, 0.7029, 0.3775], ["O", "4e", 0.0497, 0.5208, 0.3727], ["O", "4e", 0.0766, 0.7102, 0.1097], ["O", "4e", 0.0928, 0.0788, 0.4293], ["O", "4e", 0.3189, 0.6022, 0.727], ["O", "4e", 0.3225, 0.2017, 0.0726], ["O", "4e", 0.3397, 0.5001, 0.2743], ["O", "4e", 0.3536, 0.1995, 0.7657], ["O", "4e", 0.3783, 0.6934, 0.949], ["O", "4e", 0.3922, 0.6055, 0.4333], ["O", "4e", 0.5054, 0.5757, 0.0737]], "relaxed_in": "r²SCAN+U (U = 1 eV on V)", "starting_structure": "a calculated one from the Materials Project"}, "values": {"band_gap_eV": 2.87, "gap_type": "indirect", "valence_top_at": "Γ", "conduction_bottom_at": "zone-boundary point k = (0.5, 0, −0.5)", "least_direct_gap_eV": 2.93, "least_direct_gap_at": "zone-boundary point k = (0.5, 0, −0.5)", "sizes_of_the_largest_moments_within_atomic_spheres_μB": {"V": 1.56}}, "ground_state": {"method": "r²SCAN+U", "program": "dft", "energy_above_hull_meV_per_atom": 2, "band_gap_eV": 1.29, "magnetic_order": "antiferromagnetic"}, "run_times": {"this_property": ["HSE06 single point with band energies (76 atoms, 9 k-points, bands at 7 k-points, spin-polarised): 3.5 min on 32 vCPUs (AMD EPYC)."]}}